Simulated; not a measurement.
{"formula": "Nb2AlC", "space_group": "P6_3/mmc", "property": "the elastic constants, and the bulk, shear and Young's moduli", "method": {"name": "small strains, starting from the crystal as relaxed in r²SCAN+rVV10", "program": "our DFT code", "run_in": "r²SCAN+rVV10", "as_run": ["Our DFT code strained the relaxed crystal, in r²SCAN+rVV10."], "in_general": "The cell is strained slightly along each independent direction, its atoms are relaxed, and the elastic constants are read from the stresses, in the ground state's own method and magnetic order. The moduli are Hill's means for a dense polycrystal at 0 K. They say how a perfect crystal gives at first, and nothing of when it yields or breaks. Our DFT code, VASP or ABINIT gives the forces and stresses, and our own scripts fit the constants to them. Outside our DFT code they also relax the atoms, and they correct VASP's stress for its cutoff."}, "notes": ["Our DFT code strained the relaxed crystal, in r²SCAN+rVV10."], "structure": {"cell": {"a": 3.097, "c": 13.937}, "sites": [["Nb", "4f", "1/3", "2/3", 0.5896], ["Al", "2c", "1/3", "2/3", 0.25], ["C", "2a", 0, 0, 0]], "relaxed_in": "r²SCAN+rVV10", "starting_structure": "a calculated one from the Materials Project"}, "values": {"bulk_modulus_in_GPa": 188, "shear_modulus_in_GPa": 122, "Young's_modulus_in_GPa": 300}, "notes_on_the_results": {"notes": ["Elastic constants in GPa (atoms relaxed under strains of about 2%, x along a and y in the plane of a and b): C₁₁ = 332, C₁₂ = 109, C₁₃ = 125, C₃₃ = 316, C₄₄ = 149.", "A polycrystal, by Hill's mean: bulk modulus 188 GPa, shear modulus 122 GPa, Young's modulus 300 GPa, Poisson's ratio 0.23."]}, "run_times": {"this_calculation": ["Our DFT code, r²SCAN+rVV10 relaxation in a fixed cell for the elastic constants, 4 runs (8 atoms, 2,420 k-points): from 19 s (3 steps) to 93 s (5 steps) on 16 vCPUs, summing to 2.9 min."]}}